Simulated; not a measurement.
{"formula": "HgGeS", "space_group": "P3m1", "property": "Seebeck coefficient against doping and temperature", "of": {"carriers": "holes"}, "method": {"name": "Boltzmann equation at a constant relaxation time, on HSE06's bands with spin–orbit coupling, as our own script fitted them to its levels and r²SCAN's", "program": "The DFT code and BoltzTraP2 26.3.1", "known_error": "In our tests on 16 doped crystals with gaps under 1 eV in r²SCAN, it missed 66 measured coefficients by 20 μV/K in the median, and nine in ten by under 70."}, "notes": ["BoltzTraP2 interpolated the bands from 523 k-points that symmetry leaves distinct, and misses further points near the edges by about 1 meV.", "Each mass is that of one parabolic band with as many holes and the same conductivity or Seebeck coefficient. Those are of the holes alone, and count the undoped crystal's own among them.", "The values without an axis are for grains of all orientations side by side.", "While one sign of carrier conducts, the coefficient depends on how the relaxation time changes with energy, and not on its length. The second set of values has scattering in proportion to the density of states, which in doped crystals missed measurements by more, nearly always falling short, and sometimes had the wrong sign.", "Doping only moves the Fermi level in the static crystal's bands, which is crude at 10²¹ per cm³. Phonon drag and polarons are left out, and whether the crystal can be so doped or so heated isn't calculated.", "The remaining notes are on the crystal's structure and ground state.", "Without spin–orbit coupling, a narrow gap in r²SCAN+rVV10 of a compound of Sb, Te, Hg or Tl can be too wide as well as too narrow."], "caution": "Some of these results are doubtful; see the notes after them.", "values": {"net_doping_per_cm3": [1e+18, 1e+19, 1e+20, 1e+21], "seebeck_coefficient_microvolt_per_K": {"300 K": [619, 421, 226, 67], "600 K": [697, 499, 302, 122], "900 K": [377, 540, 349, 161]}, "seebeck_coefficient_with_scattering_by_density_of_states_microvolt_per_K": {"300 K": [584, 387, 196, 41], "600 K": [654, 461, 264, 83], "900 K": [-307, 452, 305, 118]}, "seebeck_coefficient_by_axis_microvolt_per_K": {"a": {"300 K": [679, 480, 276, 84], "600 K": [737, 540, 340, 146], "900 K": [161, 564, 380, 184]}, "c": {"300 K": [603, 405, 210, 56], "600 K": [678, 480, 283, 106], "900 K": [582, 524, 329, 144]}}, "conductivity_over_relaxation_time_1e18_per_ohm_m_s": {"300 K": [0.077, 0.77, 7.7, 71], "600 K": [0.073, 0.73, 7.3, 68], "900 K": [0.11, 0.68, 6.7, 63]}, "conductivity_over_relaxation_time_by_axis_1e18_per_ohm_m_s": {"a": {"300 K": [0.025, 0.25, 2.8, 42], "600 K": [0.035, 0.35, 3.6, 42], "900 K": [0.077, 0.39, 3.9, 41]}, "c": {"300 K": [0.18, 1.8, 17, 130], "600 K": [0.15, 1.5, 14, 120], "900 K": [0.16, 1.3, 12, 110]}}, "undoped_seebeck_coefficient_microvolt_per_K": {"600 K": -259, "900 K": -176}, "undoped_seebeck_coefficient_with_scattering_by_density_of_states_microvolt_per_K": {"600 K": -752, "900 K": -513}, "undoped_seebeck_coefficient_by_axis_microvolt_per_K": {"a": {"600 K": -577, "900 K": -369}, "c": {"600 K": 346, "900 K": 226}}, "undoped_conductivity_over_relaxation_time_1e18_per_ohm_m_s": {"600 K": 0.0027, "900 K": 0.097}, "undoped_conductivity_over_relaxation_time_by_axis_1e18_per_ohm_m_s": {"a": {"600 K": 0.0026, "900 K": 0.098}, "c": {"600 K": 0.0028, "900 K": 0.094}}, "undoped_carriers_of_each_sign_per_cm3": {"600 K": 1.2e+16, "900 K": 4.5e+17}, "fermi_level_below_the_valence_band_top_eV": {"300 K": [-0.13, -0.06, 0.0, 0.13], "600 K": [-0.3, -0.18, -0.06, 0.11], "900 K": [-0.48, -0.32, -0.13, 0.09]}, "conductivity_mass_in_electron_masses": {"300 K": [0.36, 0.36, 0.37, 0.39], "600 K": [0.39, 0.39, 0.39, 0.42], "900 K": [0.42, 0.42, 0.42, 0.45]}, "seebeck_mass_in_electron_masses": {"300 K": [2.7, 2.6, 2.6, 2.3], "600 K": [2.4, 2.4, 2.4, 2.3], "900 K": [2.3, 2.3, 2.3, 2.3]}, "highest_power_factor_over_relaxation_time_1e10_W_per_m_K2_s": {"300 K": 45, "600 K": 100, "900 K": 160}, "doping_at_that_power_factor_per_cm3": {"300 K": 2e+20, "600 K": 6e+20, "900 K": 1e+21}, "seebeck_coefficient_at_that_power_factor_microvolt_per_K": {"300 K": 156, "600 K": 154, "900 K": 161}, "gap_of_these_bands_eV": 0.94}, "structure": {"cell": {"a": 3.438, "c": 7.331}, "sites": [["Hg", "1a", 0, 0, 0], ["Ge", "1b", "1/3", "2/3", 0.3986], ["S", "1c", "2/3", "1/3", 0.5833]], "relaxed_in": "r²SCAN+rVV10", "starting_structure": "a calculated one from the Alexandria database"}, "ground_state": {"method": "r²SCAN+rVV10", "program": "dft", "energy_above_hull_meV_per_atom": 83, "magnetic_order": "none"}, "notes_on_the_results": {"notes": ["The bands are r²SCAN's, corrected by a fit to HSE06's own levels at 65 k-points. Near the edges the fit misses a point that is left out of it by about 2 meV, on average.", "The bands have a gap of 0.94 eV, against a gap of 0.75 eV in r²SCAN with spin–orbit coupling.", "Within 0.3 eV of their top, the valence bands have maxima at a point near k = (0.05, 0.05, 0) (one valley, with one spin), at K (2 valleys, 0.01 eV lower), at Γ (one valley, with one spin, 0.01 eV lower) and at L (3 valleys, 0.02 eV lower). Here k is in the reciprocal axes of the conventional cell. Valleys with a barrier of under 15 meV between them count as one. Where the coupling parts the spins, a valley that is named for a point may lie beside it.", "The undoped crystal's own electrons and holes change the coefficient by 10 μV/K or more up to 10¹⁸ per cm³ at 900 K, and the second set's often at heavier doping and lower temperature too. Those values hang on the gap, and on giving electrons and holes the same relaxation time.", "The undoped values hang on the gap, and the coefficient above all on the assumption that electrons and holes have the same relaxation time. At 600 K they hold only for a perfect crystal, since a real one's defects can outnumber so few carriers. At 300 K the gap is too wide for the sums to give them.", "The highest power factor is sought among the dopings of 10¹⁷ to 10²¹ per cm³ that give the coefficient the carriers' own sign, and leave the Fermi level within 0.5 eV of the gap. At 900 K it is still rising at one of those limits."]}, "run_times": {"this_property": ["r²SCAN single point, 2 runs (3 atoms): 7 s (196 k-points) and 9 s (605 k-points) on 4 vCPUs (AMD EPYC).", "r²SCAN single point with band energies, 3 runs (3 atoms, 405 k-points): from 5 s (bands at 21 k-points) to 13 s (bands at 214 k-points) on 4 vCPUs (AMD EPYC), summing to 25 s.", "r²SCAN+SOC single point with band energies, 5 runs (3 atoms, 243 k-points): from 10 s (bands at 17 k-points) to 17 s (bands at 68 k-points) on 4 vCPUs (AMD EPYC), summing to 64 s.", "r²SCAN+SOC single point with band energies, 2 runs (3 atoms, 243 k-points): 14 s (bands at 208 k-points) and 14 s (bands at 257 k-points) on 16 vCPUs (AMD EPYC).", "Gaussian-process model of a hybrid's correction to the bands, 3 runs: 1 to 2 s each on 4 vCPUs (AMD EPYC), summing to 4 s.", "HSE06+SOC single point with band energies, 2 runs (3 atoms, 108 k-points, light settings): 56 s (bands at 28 k-points) and 3.4 min (bands at 20 k-points) on 16 vCPUs (AMD EPYC).", "BoltzTraP2, band interpolation and Boltzmann transport (3 atoms, 6 bands, 523 irreducible k-points): 41 s on 4 vCPUs (AMD EPYC).", "BoltzTraP2, band interpolation and search for valleys (3 atoms, 6 bands, 523 irreducible k-points): 37 s on 4 vCPUs (AMD EPYC).", "Together these used 89 vCPU-minutes."]}}